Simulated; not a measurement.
{"formula": "NaCuZr2F11", "space_group": "P-1", "property": "magnetic ground state among collinear orders", "method": {"name": "r²SCAN+U (U = 3 eV on Cu)", "program": "dft", "known_error": "It can choose the wrong order, or give one to a crystal that really has none, and on three antiferromagnets of divalent Cu in our tests, r²SCAN with a U made the strongest coupling 1.3 to 1.9 times the measured one. Its competing phases and elements may have used one too. Put on one zero, their energies agreed within 0.13 meV per atom in nine of ten, but about one magnetic run in fifty ended in another state."}, "notes": ["The moments are spins alone, and a site's is that within a sphere whose radius is about 0.4 of its atom's shortest bond.", "A label such as F3 counts that element's sites, in the structure's order.", "In our tests on five chlorides and bromides, the gap in r²SCAN with a U was up to 1.5 eV too narrow. We have tested no fluoride, whose gap may be several eV too narrow."], "caution": "Some of these results are doubtful; see the notes after them.", "values": {"magnetic_order": "ferromagnetic", "kind_of_order_is_decided_in_this_method": false, "net_moment_μB_per_formula_unit": 1.0, "magnetisation_T": 0.056, "site_moments_μB": {"Cu": 0.83, "F3": 0.03, "F4": 0.04}}, "structure": {"cell": {"a": 5.44, "b": 5.768, "c": 7.669, "alpha": 110.64, "beta": 96.41, "gamma": 106.45}, "sites": [["Na", "1a", 0, 0, 0], ["Cu", "1g", 0, 0.5, 0.5], ["Zr", "2i", 0.4861, 0.2677, 0.7637], ["F", "1f", 0.5, 0, 0.5], ["F", "2i", 0.2004, 0.9286, 0.7205], ["F", "2i", 0.203, 0.3786, 0.6509], ["F", "2i", 0.2521, 0.5088, 0.346], ["F", "2i", 0.2256, 0.8021, 0.1139], ["F", "2i", 0.3598, 0.3305, 0.0277]], "relaxed_in": "r²SCAN+U (U = 3 eV on Cu)", "starting_structure": "a calculated one from the Materials Project"}, "ground_state": {"method": "r²SCAN+U", "program": "dft", "energy_above_hull_meV_per_atom": 11}, "notes_on_the_results": {"notes": ["The lowest orders that were compared lie within 1 meV per magnetic atom of each other, so in this method the crystal would order only below about 10 K, if at all, unless other pairs of spins couple more strongly.", "The magnetic order is undecided, since the lowest states are too close to rank with confidence. One of them has opposed spins and no net moment, and the values are for another.", "This is the lowest state found from nine collinear starts. With the full k-points, and relaxed only where that promised a gain, the best other state, in which the share of Cu–Cu pairs that are opposed is all at 5.44 Å, all at 5.77 Å and none at 7.67 Å, lies within 0.1 meV per Cu of it.", "The electrons with a U may settle in several states, and this is the lowest that a search found in this cell."]}}